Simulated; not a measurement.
{"formula": "Fr3Co2F7", "space_group": "I4/mmm", "property": "effective masses", "method": {"name": "r²SCAN+U without spin–orbit coupling or phonons, as the bare bands' conductivity masses, averaged over each edge's carriers at 300 K", "program": "The DFT code and BoltzTraP2 26.3.1"}, "notes": ["A carrier's mass is the harmonic mean over directions.", "The distance to the next band is the least at one k-point, among the states within 0.1 eV of the edge.", "The masses are averaged over magnetic domains.", "The moments are held in their order, which a real crystal may have lost at 300 K. Another order, even of nearly the same energy, can halve or double a heavy mass.", "Values are capped at 50 mₑ. A heavier mass is only rough, and the interpolation's noise can make it far too light.", "These masses can depend strongly on the U, and with the same U two codes differed by a quarter in one of our tests. Real carriers in such a crystal may hop as small polarons, which are left out.", "The remaining notes are on the crystal's structure and ground state.", "Nearly all the compounds of Fr from which the hull is built are copies of like elements' compounds, so a missing competing phase is likelier than usual.", "In our tests on five chlorides and bromides, the gap in r²SCAN with a U was up to 1.5 eV too narrow. We have tested no fluoride, whose gap may be several eV too narrow.", "r²SCAN+U can choose the wrong magnetic order, or give one to a crystal that really has none."], "caution": "Some of these results are doubtful; see the notes after them.", "values": {"electron_mass_mₑ": "over 50", "electron_masses_by_direction_mₑ": {"in the ab plane": "over 50", "along c": "over 50"}, "electron_density_of_states_mass_mₑ": 45, "effective_density_of_conduction_states_at_300_K_per_cm3": 7.5e+21, "distance_to_the_next_conduction_band_of_its_spin_eV": 0.0, "hole_mass_mₑ": 16, "hole_masses_by_direction_mₑ": {"in the ab plane": 10, "along c": "over 50"}, "hole_density_of_states_mass_mₑ": 14, "effective_density_of_valence_states_at_300_K_per_cm3": 1.3e+21, "distance_to_the_next_valence_band_of_its_spin_eV": 0.0}, "structure": {"cell": {"a": 4.297, "c": 23.667}, "sites": [["Fr", "2a", 0, 0, 0], ["Fr", "4e", 0, 0, 0.1854], ["Co", "4e", 0, 0, 0.4107], ["F", "2b", 0, 0, 0.5], ["F", "4e", 0, 0, 0.3266], ["F", "8g", 0, 0.5, 0.0918]], "relaxed_in": "r²SCAN+U (U = 2.3 eV on Co)", "starting_structure": "a guess, made by putting other elements into another crystal's structure, with its cell estimated from like compounds, by learned potentials and a fit to DFT's volumes"}, "ground_state": {"method": "r²SCAN+U", "program": "dft", "energy_above_hull_meV_per_atom": 33, "magnetic_order": "antiferromagnetic"}, "notes_on_the_results": {"notes": ["Electrons: 550 mₑ in the ab plane and 23000 along c, with a harmonic mean of 820. Their density-of-states mass, with all bands and valleys, is 44.6 mₑ. Two bands of one spin meet at the edge, to within 5 meV.", "Holes: 10.4 mₑ in the ab plane and 39000 along c, with a harmonic mean of 15.7. Their density-of-states mass, with all bands and valleys, is 13.8 mₑ. Two bands of one spin meet at the edge, to within 5 meV.", "The magnetic cell is twice as large as the crystal's primitive cell. That folds the bands, so the next band can be the same one, brought from another wavevector."], "on_the_method": {"known_error": "We have no test on magnets or on bands as narrow as its electrons' and holes', whose masses depend strongly on the functional and the U, and whose real carriers often hop as small polarons."}}, "run_times": {"this_property": ["r²SCAN+U single point with band energies, 5 runs (24 atoms, 96 k-points, spin-polarised): from 3.1 min (bands at 2 k-points) to 12 min (bands at 320 k-points) on 16 vCPUs (Intel Xeon), summing to 36 min.", "BoltzTraP2, band interpolation and Boltzmann transport (24 atoms, 12 bands, 162 irreducible k-points): 3 s on 4 vCPUs (AMD EPYC).", "Together these used 9.5 vCPU-hours."]}}